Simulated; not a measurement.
{"property": "adsorption energy", "adsorbate": "SiH4", "adsorbate_name": "silane", "adsorbate_formula": "H4Si", "surface": "bare tetragonal SrTiO₃(001), SrO-ended", "series": ["Adsorption of the hydrides of Si, P, S and Cl on bare tetragonal SrTiO₃(001), SrO-ended, changing the element", "Adsorption of the chlorosilanes on bare tetragonal SrTiO₃(001), SrO-ended, changing the number of Cl", "Adsorption of SiH4 on bare TiO₂ and SrTiO₃, changing the form and face"], "definition": "The energy of the slab with one adsorbate, less those of the relaxed clean slab and the free adsorbate, so that a negative one means binding. It has no zero-point, thermal or spin–orbit term.", "method": "Plane-wave PAW DFT, with a dipole correction and Gaussian smearing of 0.01 eV, extrapolated to none. r²SCAN+rVV10 relaxed the slabs at a cutoff of 570 eV with a shifted 2×2 mesh. rev-vdW-DF2, RPBE-D3, HSE06-D3 and ωB97M-V are self-consistent single points on those structures, at 510 eV (570 for ωB97M-V). D3 is the dftd3 library's, with zero damping for RPBE and Becke–Johnson damping for HSE06. The free adsorbate is in a box, at Γ. The DFT code's cutoffs are the middle of a smooth edge, and its single points have its search for lower electronic states. The slab's runs have no spin, and that with the adsorbate was tested for a magnetic state.", "slab": "The slab was cut from the bulk crystal, with 5 planes, of which the lowest 2 are held. Its back is bare and relaxed. Its cell has 24 Sr, 56 O and 16 Ti, and one adsorbate on one side, which is 0.83 per nm².", "search": "The learned potential PET-MAD with D3 proposed poses from 80 starts and 48 further moves. DFT took a few steps in 4 trials, and went on to relax 4. The search was for the whole molecule, and didn't look for its reactions, whose products may lie much lower. Starts were put in contact, so a barrier may lie between the gas and a structure here.", "known_errors": "Against 25 measured energies of small molecules on bare MgO, TiO₂ and ZnO, r²SCAN+rVV10 passed our check. It missed them by 0.12 eV on average (20% of their mean), always binding too strongly, and changes between like cases by 0.08 eV (23%). The other methods' errors in the energies were 9% in rev-vdW-DF2, 17% in RPBE-D3, 24% in HSE06-D3 and 19% in ωB97M-V. None of those adsorbates had Si, so this case counts as unchecked. In 76 adsorptions of molecules on silicon and, less often, its oxide and nitride, mostly weak ones, the mean differences from our values corrected to CCSD(T) were 8% (0.05 eV) for r²SCAN+rVV10, 10% for rev-vdW-DF2, 12% for ωB97M-V, 15% for RPBE-D3 and 17% for HSE06-D3. In 70 random cases, two searches that were at least as thorough as this one differed by over 0.05 eV in five (by up to 1.2 eV, or about 50%), and in a sixth only one of them found a minimum with the molecule whole. So a lower structure is missed in a few per cent or more. In 25 cases, 1.3 to 2 times the area moved the energy by 0.02 eV on average (1%), and 0.19 at most. In 27 cases on nine crystalline faces, a slab half as thick again moved it by 0.01 eV on average (1%) and 0.08 at most, but on rutile TiO₂(110) the thickness moved it by up to 0.3 eV (12%).", "notes": ["This slab is the plain cut of the crystal's low-temperature form, and leaves out any reconstruction of the real face."], "adsorption_energy_eV": {"r²SCAN+rVV10": -1.32, "rev-vdW-DF2": -1.06, "RPBE-D3": -1.17, "HSE06-D3": -1.52, "ωB97M-V": -1.3}, "agreement": "The 5 functionals agree on the sign. They span 0.46 eV, or 35% of r²SCAN+rVV10's value.", "log10_of_the_desorption_rate_per_s": {"about": "Only an estimate, which takes the binding energy for the barrier. Its prefactor of 1e15 per second is assumed, and could be off by two or three powers of ten. Each 0.1 eV of error in the energy is about another, and r²SCAN+rVV10 mostly binds too strongly, so the true rate is probably higher, and may lie outside the range. A reaction may come first.", "150 °C": {"r²SCAN+rVV10": -1, "range_over_the_functionals": [-3, 2]}, "300 °C": {"r²SCAN+rVV10": 3, "range_over_the_functionals": [2, 6]}}, "in_r²SCAN+rVV10": {"geometry": {"about": "A bond here is a distance within 0.4 Å of the sum of two covalent radii, or 0.3 Å with H.", "binding": "Its Si is bonded to 1 O and 2 Sr of the surface; 2 of its H are each bonded to 1 Sr of the surface.", "bonds_to_the_surface": {"adsorbate Si (which had bonds to 4 H) to surface O (which had bonds to 4 Sr and 1 Ti)": {"ang": [1.67], "bond_index_ICOBI": [0.76]}, "adsorbate Si (which had bonds to 4 H) to surface Sr (which had bonds to 8 O)": {"ang": [3.22, 3.31], "bond_index_ICOBI": [0.03, null]}, "adsorbate H (which had bonds to 1 Si) to surface Sr (which had bonds to 8 O)": {"ang": [2.48, 2.51], "bond_index_ICOBI": [0.05, 0.04]}}, "height_of_its_lowest_Si_over_the_outermost_O_and_Sr_ang": 1.88, "its_most_changed_bonds_free_and_adsorbed_ang": {"Si–H": [[1.481, 1.634], [1.481, 1.611], [1.481, 1.532], [1.481, 1.505]]}, "largest_move_in_the_slab_but_for_H_ang": {"O": 0.32}, "shortest_distance_to_its_periodic_images_ang": 8.35}, "parts_of_the_energy_eV": {"straining_the_slab": 0.68, "straining_the_adsorbate": 2.48, "joining_the_two_in_those_shapes": -4.48}, "rVV10's_term_within_the_whole_eV": -0.17, "bader_charges_e": {"net_on_the_adsorbate's_atoms": -0.03, "at_its_closest_bonds_before_and_after": {"surface O (which had bonds to 4 Sr and 1 Ti)": [-1.39, -1.61], "adsorbate Si (which had bonds to 4 H)": [2.77, 2.93], "adsorbate H (which had bonds to 1 Si)": [-0.69, -0.76], "surface Sr (which had bonds to 8 O)": [1.61, 1.61]}}, "dipole_of_the_free_adsorbate_debye": 0.0, "shift_of_the_vacuum_level_on_adsorption_eV": 1.06, "vibrations": {"about": "Harmonic and unscaled. The slab is fixed but for atoms bonded to the adsorbate (unless 6.5 or more times as heavy as their partner), so some modes are partly the slab's. The zero-point change is with all of it fixed. The adsorbed list has only modes with over 12% of their kinetic energy on the adsorbate, so it may lack the Si–O stretching against the surface, in which mostly the slab's lighter atom moves. Modes against the surface are rough, and those under 100 cm⁻¹ aren't listed.", "free_per_cm": [2243, 2243, 2242, 2233, 977, 977, 908, 907, 907], "adsorbed_per_cm": [2071, 1943, 1581, 1524, 1206, 1150, 1116, 981, 836, 783, 682, 488, 293, 237, 198, 167, 154, 137, 136, 125, 114, 100], "change_of_zero_point_energy_on_adsorption_eV": 0.05}, "other_relaxed_structures": [{"binding": "Its Si is bonded to 1 O of the surface; 2 of its H are each bonded to 1 Sr of the surface.", "closest_bonds": ["adsorbate Si (which had bonds to 4 H) to surface O (which had bonds to 4 Sr and 1 Ti), 1.74 Å", "adsorbate H (which had bonds to 1 Si) to surface Sr (which had bonds to 8 O), 2.53 Å"], "energy_from_the_same_zero_eV": -1.11}], "structure": {"about": "In Å, from the slab's nearest atom, with z along the outward normal.", "cell_ang": [[11.005, 0.0, 0.0], [0.0, 11.005, 0.0], [0.0, 0.0, 25.0]], "adsorbate": ["Si 0.10 0.49 1.59", "H -1.30 1.32 1.40", "H 0.78 1.83 1.91", "H 1.51 -0.27 1.76", "H -0.48 -0.25 2.77"], "nearest_atoms_of_the_slab": ["O 0.00 0.00 0.00", "Sr 2.80 0.17 -0.31", "Sr -2.77 0.24 -0.33", "Sr -0.06 3.09 -0.30", "O -2.86 3.14 -0.25", "O 2.83 3.09 -0.22", "O 2.79 -2.57 -0.25", "O -1.29 1.67 -2.02", "Sr 0.03 -2.57 -0.37", "Ti 0.00 0.23 -2.24"]}}, "orbital_levels_from_the_vacuum_eV": {"about": "A thin slab's edges differ from a thick crystal's, and may be those of either face. An empty level within 1.2 eV of the vacuum is left out.", "r²SCAN+rVV10": {"clean_slab_over_the_whole_zone": {"highest_filled": -4.12, "lowest_empty": -1.72}, "free_adsorbate": {"highest_filled": -8.83}, "clean_slab_on_the_mesh": {"highest_filled": -4.13, "lowest_empty": -1.39}, "with_the_adsorbate_on_the_mesh": {"highest_filled": -5.03, "lowest_empty": -2.43, "shares_of_those_on_the_adsorbate": [0.67, 0.0]}}, "HSE06": {"clean_slab_over_the_whole_zone": {"highest_filled": -4.76, "lowest_empty": -1.23}, "free_adsorbate": {"highest_filled": -9.45}, "with_the_adsorbate_on_the_mesh": {"highest_filled": -5.52, "lowest_empty": -1.94, "shares_of_those_on_the_adsorbate": [0.78, 0.0]}}}, "runs_below": "They are those on the slab with its adsorbate, and any that ran out of memory. The references' had like inputs, and are left out with their warnings. The first steps were stopped after six on purpose, which the DFT code can call a failure.", "run_times": ["search for poses with the learned potential PET-MAD-S 1.6.0 and D3 (101 atoms): 1,427 s on 16 vCPUs (AMD EPYC).", "r²SCAN+rVV10 first steps from several poses in the DFT code (101 atoms): 444 s on 8 vCPUs (AMD EPYC).", "r²SCAN+rVV10 relaxation, 4 runs (101 atoms): 76 to 468 s each on 8 vCPUs (AMD EPYC, Intel Xeon).", "r²SCAN+rVV10 forces at displaced structures, for vibrations, in the DFT code (101 atoms): 2,639 s on 8 vCPUs (AMD EPYC).", "r²SCAN+rVV10 single point, 2 runs (101 atoms): 241 to 402 s each on 16 vCPUs (AMD EPYC).", "rev-vdW-DF2 and RPBE single points (101 atoms): 130 s on 8 vCPUs (AMD EPYC).", "HSE06 single point (101 atoms): 27 s on one H200.", "ωB97M-V single point (101 atoms): 56 s on one H200."]}